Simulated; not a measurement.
{"formula": "HgVSbCl6", "space_group": "P312", "property": "orbital make-up of the electronic states", "method": {"name": "r²SCAN+U+rVV10 (U = 1 eV on V), with Löwdin's projections of the states", "program": "our DFT code", "known_error": "In our tests on eleven compounds of Cr to Ni, VASP's U, which acts on other orbitals than our DFT code's, gave the d states 1 to 9 points more of the valence edge, in one made the lowest empty state another band's, and moved the d states' centre up by up to 0.4 eV and the anion's p down by up to 0.6 in the five where those were compared, while another choice of orbitals often changes a share by 10 to 60% of itself."}, "notes": ["Our DFT code projects the states on free atoms' orbitals, made orthogonal by Löwdin's method, and our own script averages over energy, so counts and shares are approximate.", "A shell's centre is the mean energy of the middle 80% of its filled states, over all its element's atoms, and its marks are the means around their 10% and 90% points. Its count includes its share of the bonds, so a formally empty shell has one too.", "Energies are from the valence-band top, and states are counted down to −17 eV. A shell may have gaps between its marks, so its centre is a mean and needn't be a level. Weight in a distant band can pull a mark far out, and the centre too.", "The U lowers the filled states of the shell that it acts on and raises the empty ones, so these figures depend on its size.", "The shares of the highest filled and the lowest empty state are means over any states that are degenerate with them. Those within 0.3 eV can differ, since a flatter band nearby can outweigh that state.", "These states are calculated without spin–orbit coupling, which would split Hg 5d and Sb 5p.", "The remaining notes are on the crystal's structure and ground state.", "In our tests on five chlorides and bromides, the gap in r²SCAN with a U was up to 1.5 eV too narrow.", "r²SCAN+U+rVV10 can choose the wrong magnetic order, or give one to a crystal that really has none."], "caution": "Some of these results are doubtful; see the notes after them.", "structure": {"cell": {"a": 6.466, "c": 8.277}, "sites": [["Hg", "1a", 0, 0, 0], ["V", "1d", "1/3", "2/3", 0.5], ["Sb", "1f", "2/3", "1/3", 0.5], ["Cl", "6l", 0.0295, 0.3678, 0.6696]], "relaxed_in": "r²SCAN+U+rVV10 (U = 1 eV on V)", "starting_structure": "a calculated one from the Alexandria database"}, "values": {"filled_shells": {"Hg 5d": {"electrons_per_atom": 10.0, "centre_eV": -3.8, "lower_mark_eV": -4.0, "upper_mark_eV": -3.6}, "V 3d": {"electrons_per_atom": 3.4, "centre_eV": -2.48, "lower_mark_eV": -5.6, "upper_mark_eV": -0.6}, "Sb 5s": {"electrons_per_atom": 2.0, "centre_eV": -7.75, "lower_mark_eV": -12.6, "upper_mark_eV": -0.8}, "Sb 5p": {"electrons_per_atom": 1.9, "centre_eV": null, "lower_mark_eV": null, "upper_mark_eV": -3.5}, "Cl 3p": {"electrons_per_atom": 5.4, "centre_eV": -3.28, "lower_mark_eV": -5.0, "upper_mark_eV": -1.8}}, "shares_within_0.3_eV_of_the_valence_band_top_percent": {"Cl 3p": 14, "V 3d": 8, "Sb 5s": 2, "Sb 5p": 1, "the rest": 76}, "shares_within_0.3_eV_of_the_conduction_band_bottom_percent": {"V 3d": 80, "Cl 3p": 15, "Sb 5s": 1, "Sb 5p": 1, "the rest": 3}, "shares_of_the_highest_filled_state_percent": {"Cl 3p": 22, "V 3d": 13, "Sb 5s": 4, "Sb 5p": 1, "the rest": 60}, "shares_of_the_lowest_empty_state_percent": {"V 3d": 86, "Cl 3p": 11, "Sb 5p": 1, "the rest": 1}, "other_spins_edge_below_the_valence_band_top_eV": 0.07, "other_spins_edge_above_the_conduction_band_bottom_eV": 1.46, "top_and_bottom_have_opposite_spins": false}, "ground_state": {"method": "r²SCAN+U+rVV10", "program": "our DFT code", "energy_above_hull_meV_per_atom": 150, "magnetic_order": "ferromagnetic", "kind_of_order_is_decided_in_this_method": false}, "notes_on_the_results": {"notes": ["Part of Sb 5p lies far down, among the s bands, which pull its lower mark down to −15.6 eV, and can pull its centre too, which comes out at −6.20 eV, so neither is given as a value.", "The rest of the states lies in shells that aren't named, such as most elements' outer s, or in no orbital, as between the atoms. At the valence-band top it is so large that the named shells are a poor description. Most metals' empty p shells aren't projected on, so their neighbours' counts and shares take in part of that weight.", "The remaining notes are on the crystal's structure and ground state.", "The crystal's strongest bonds, judged by their lengths, formed layers before its relaxation, and now form a three-dimensional network.", "The magnetic order is undecided, since the lowest states are too close to rank with confidence.", "The electrons with a U may settle in several states, and this is the lowest that a search found in this cell."]}, "run_times": {"this_property": ["Our DFT code, r²SCAN+U+rVV10 single point with density of states (9 atoms, 144 k-points, 700-point k-mesh for the density of states, spin-polarised): 74 s on 16 vCPUs (Intel Xeon)."]}}